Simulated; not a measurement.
{"formula": "YCd2", "space_group": "P6/mmm", "property": "plasma frequency and Fermi velocity", "method": {"name": "r²SCAN", "program": "The DFT code and BoltzTraP2 26.3.1", "known_error": "In our tests on 28 metals, its plasma frequencies missed the measured ones by 13% in the median and were mostly too high, most of all in the magnets Fe and FeSn, at 1.7 and 2.6 times the measured."}, "notes": ["BoltzTraP2 interpolated the bands from 240 irreducible k-points. The sums over the Fermi surface are at 300 K, without spin–orbit coupling. The plasma frequency is Drude's, unscreened. All electrons are taken to have one mean free path λ, which isn't calculated. Correlations that make electrons heavier are left out.", "These are the figures of the magnetic order that is given, and can change much with that order."], "caution": "The crystal's structure or ground state is in some doubt; see the notes after the results.", "structure": {"cell": {"a": 4.896, "c": 3.514}, "sites": [["Y", "1a", 0, 0, 0], ["Cd", "2d", "1/3", "2/3", 0.5]], "relaxed_in": "r²SCAN", "starting_structure": "a measured one from the Crystallography Open Database"}, "values": {"plasma_frequency_eV": 5.15, "rms_fermi_velocity_1e5_m_per_s": 6.35, "resistivity_times_mean_free_path_1e-16_ohm_m2": 12.6, "lowest_plasma_frequency_eV": 4.56, "highest_plasma_frequency_eV": 6.16, "resistivity_times_mean_free_path_along_best_axis_1e-16_ohm_m2": 8.7, "resistivity_times_mean_free_path_along_worst_axis_1e-16_ohm_m2": 16.3, "spin_polarisation_of_current_percent": 13}, "ground_state": {"method": "r²SCAN", "program": "dft", "energy_above_hull_meV_per_atom": 0, "magnetic_order": "ferromagnetic", "kind_of_order_is_decided_in_this_method": false}, "notes_on_the_results": {"notes": ["The plasma frequency is 4.56 eV in the ab plane and 6.16 along c, with a root mean square of 5.15.", "The resistivity times λ is 16.3 × 10⁻¹⁶ Ω m² in the ab plane and 8.70 along c, with a harmonic mean of 12.6.", "The mean plasma frequency is 3.88 eV for the majority spin and 3.39 eV for the minority spin, which add in squares. In these sums the two spins have 0.38 and 0.23 states per eV and atom, with root-mean-square velocities of 6.04 and 6.83 × 10⁵ m/s. With one relaxation time, the current's spin polarisation is 13%, in favour of the majority spin.", "The remaining notes are on the crystal's structure and ground state.", "The crystal's relaxation began in space group P-3m1 with 3 atoms in the primitive cell, and ended within 0.03 Å of the higher symmetry of space group P6/mmm.", "Learned potentials relaxed some other structures of this formula and put them higher, and DFT didn't calculate them, so one may still be lower.", "The magnetic order is undecided, since the lowest states are too close to rank with confidence. DFT often gives a metal weak moments that the real one lacks, so this one's may not be real."]}, "run_times": {"this_property": ["r²SCAN single point with band energies, 2 runs (3 atoms, 3,648 k-points, spin-polarised): 25 s (bands at 98 k-points) and 29 s (bands at 240 k-points) on 4 vCPUs (AMD EPYC).", "r²SCAN single point with band energies (3 atoms, 3,648 k-points, bands at 320 k-points, spin-polarised): 12 s on 16 vCPUs (AMD EPYC).", "BoltzTraP2, band interpolation and Boltzmann transport, 2 runs (3 atoms, 8 bands): 18 s (98 irreducible k-points) and 19 s (240 irreducible k-points) on 4 vCPUs (AMD EPYC).", "Together these used 9.3 vCPU-minutes."]}}